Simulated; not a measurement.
{"step": "CoH(PF3)4* → CoH(PF3)3* + PF3*", "covered_by": "Co*, 9 in the cell, or 6.1 a nm²", "face": "CoSi₂(111)", "about": "Part of a network of reactions for the thermal atomic layer deposition of CoSi2 on itself. The slab was cut from the crystal at rev-vdW-DF2's lattice (a = 5.349 Å), and is 10.7 Å thick, with its lowest 50% of atoms held and Si outermost. In rev-vdW-DF2 it had the lowest surface energy of 18 endings of 9 low-index faces that aren't polar, each in its smallest cell, at chemical potentials midway between those of the film's equilibria with its two neighbouring solids. In rev-vdW-DF2's tests of this slab with Cl, CO and an adatom, a finer k-mesh than the energies' moved an energy of adsorption by up to 0.02 eV (1.6%), a wider cell (where the site was the same) by 0.01 eV (1.2%), and more held layers by 0.09 eV (7.5%), where the percentages are of those energies' mean size.", "method": "Plane-wave PAW DFT in our DFT code. rev-vdW-DF2 made the structures and vibrations, from starts that learned potentials proposed, and r²SCAN+rVV10, optB88-vdW and RPBE are single points on those structures. optB88-vdW is close kin to rev-vdW-DF2, so their agreement shows little. RPBE has no dispersion, so it binds large fragments too weakly, to the slab and to each other. A star marks what is adsorbed. Energies are electronic, with no zero-point energy unless they say so. PET-MAD ran with D3 dispersion. The slab is Co48Si96, with its lowest 72 atoms held, in a cell of 1.49 nm² by 30 Å, with a dipole correction. Its k-mesh is 2×2 shifted for structures and 3×3 shifted for energies, which are extrapolated from a Gaussian smearing of 0.2 eV. Each energy had a search for lower electronic states. rev-vdW-DF2's also tested for a magnet, and the other methods have spin only where it found one. But r²SCAN+rVV10, which favours magnets, was tried with spin on this layer in any case. In a bond or a structure the slab's atoms are marked (s) and the layer's (l), and z is from the slab's highest atom under the layer alone. Atoms count as bonded within 1.22 times the sum of their covalent radii plus 0.1 Å, and hollows of different stacking aren't told apart. Wavenumbers are with the slab held still, so by the reduced mass the stretch of a bond to one of its atoms is too low, by up to about half where that atom is much the lighter. The layer is held still too, so the stretch of a heavy atom's bond to one of its light atoms can be several times too low. The layer serves as the surface. Its atoms stay near their places in the lowest arrangement found in which all touch the slab, and none of the slab's moves by over about 1.8 Å. Each energy is taken against that layer alone. Whatever the equation names is added to the whole layer. Whether such a layer would form, or last at a process's temperature, isn't tested here. Each reactant and product is at its lowest found, in a cell of its own with the whole layer.", "the_layer_alone_in_rev-vdW-DF2": {"copies_by_their_bonds": {"Co to 3 Co and 4 Si": 9}}, "search": "The learned potential PET-MAD began 18 scans and 40 guesses with the bonds half made, and refined the lowest. DFT tried 2 of its lowest paths, and a lower one may exist. Moves between sites are taken to be faster than the step.", "known_errors": ["Against 15 barriers of small molecules on Ru, Rh, Ir and NiAl, derived from measurements (three are those of functionals that match molecular beams, one of them RPBE), the mean absolute error was 0.41 eV (46% of the mean size) in rev-vdW-DF2, 0.50 (55%) in r²SCAN+rVV10, 0.35 (39%) in optB88-vdW and 0.16 (18%) in RPBE. On average rev-vdW-DF2 put the 7 from the gas 0.56 eV (77%) too low, the 5 splittings on the surface 0.29 eV (31%) too low and the 3 recombinations 0.28 eV (22%) too high. In rev-vdW-DF2, 29 differences between them of over 0.2 eV (0.87 on average) were 58% off, and 86% had the right sign. So rev-vdW-DF2 missed our pass mark (0.2 eV and 25%, with differences under 50% off and 85% right in sign). RPBE met it. Trends between faces are barely tested. No measured case had a halogen, a precursor or a large ligand, or was on Mo or a silicide.", "In all 26 whole reactions that were checked against tabulated enthalpies (of metal halides, carbonyls and RuO₄), all four methods put the way from the gaseous precursor to the film too far uphill, by a mean 1.6 to 1.9 eV a molecule (47% to 57% of the mean size). Their spread doesn't show this error, and how it's shared among the steps is unknown.", "That check is of clean faces. Among spectators only two values were checked, water's binding among O on Ru and CO's barrier to burning among O on Rh (with 0.44 of a layer, against the measured 0.5), and the mean absolute error was 0.18 eV (20% of the mean size) in rev-vdW-DF2, 0.33 (37%) in r²SCAN+rVV10, 0.18 (21%) in optB88-vdW and 0.27 (30%) in RPBE. These are too few for a pass.", "A lower arrangement may exist. A fragment that is no step's reactant has seldom had such a start.", "Of 161 random states and tops on covered faces, a search twice as long from another seed found one lower by over 0.1 eV for 29 (18%), by 1.12 eV at most, and only a higher one for 25. It found one for 1 of the 2 that had none.", "In 14 random cases with no spin in the narrower cells, VASP's r²SCAN+rVV10 gave the saddles' heights over their two ends within 0.008 eV of this program's on average (1.0% of their mean size), and 0.04 eV at worst."], "outcome": "On the lowest proposed path DFT found no saddle, and its start relaxed straight to the products. The top is no stationary point: DFT relaxed it with its reacting coordinates held where PET-MAD's path was highest, and with springs on any other bond within the adsorbate that was about to part.", "top_above_the_reactants_eV": {"covered": {"rev-vdW-DF2": -0.01, "r²SCAN+rVV10": -0.1, "optB88-vdW": 0.1, "RPBE": 0.84, "range": "0.94 eV, 358% of their mean size (0.20 eV without RPBE)"}, "clean": {"rev-vdW-DF2": 1.64, "r²SCAN+rVV10": 1.9, "optB88-vdW": 1.55, "RPBE": 1.81}}, "top_above_the_free_molecule_eV": {"covered": {"rev-vdW-DF2": -1.01, "r²SCAN+rVV10": -1.24, "optB88-vdW": -1.13, "RPBE": 1.19, "range": "2.43 eV, 213% of their mean size (0.23 eV without RPBE)", "signs": "differ, but only by RPBE's"}, "clean": {"rev-vdW-DF2": 1.09, "r²SCAN+rVV10": 1.29, "optB88-vdW": 0.8, "RPBE": 2.07}}, "rates": {"about": "By transition-state theory, at kT/h over the highest in free energy of the top and the two sides, with no tunnelling, diffusion or count of equivalent paths. Where two fragments meet, a constant is per site, and is to be multiplied by both coverages. The adsorbate's atoms vibrate harmonically on a rigid slab, with imaginary modes and those under 50 cm⁻¹ raised to that, which understates the entropy of what is loosely bound. They leave out the layer's own vibrations and the entropy of its arrangements. The products apart have no energy here, so no rise to them is counted.", "°C": [200, 300, 400], "forward": {"rev-vdW-DF2_zero_point_change_to_the_top_eV": 0.0, "rev-vdW-DF2_prefactor_over_the_top_at_300_°C_per_s": "2.8e+10", "log10_rate_constant_per_s": {"rev-vdW-DF2": [10.6, 10.5, 10.5], "r²SCAN+rVV10": [11.5, 11.3, 11.2], "optB88-vdW": [9.4, 9.6, 9.7], "RPBE": [1.5, 3.1, 4.2], "range": [10.0, 8.2, 7.0], "range_without_RPBE": [2.1, 1.7, 1.5]}}, "from_the_gas": {"about": "Of an ideal gas that is trapped at every collision, and then either leaves or takes this step, on 15 sites a nm².", "collisions_per_site_and_s_at_10_Pa": [4000.0, 3600.0, 3300.0], "log10_chance_per_collision": {"rev-vdW-DF2": [0.0, 0.0, -0.1], "r²SCAN+rVV10": [0.0, 0.0, 0.0], "optB88-vdW": [0.0, 0.0, 0.0], "RPBE": [-19.8, -17.5, -15.9], "range": [19.8, 17.5, 15.9], "range_without_RPBE": [0.0, 0.0, 0.1]}}}, "in_rev-vdW-DF2": {"apart": {"CoH(PF3)4*": "H to 1 Co"}, "along_the_path": {"top": {"eV_against_the_top_on_the_structures_mesh": 0.0, "parting_Co1–P3_Å": 2.52, "bonded": "Co to 1 Co and 1 Si; F to 1 Co (×2); P to 1 Co and 1 Si (×2); H to 1 Co"}, "after": {"eV_against_the_top_on_the_structures_mesh": -1.69, "parting_Co1–P3_Å": 3.37, "bonded": "Co to 1 Co and 1 Si; F to 1 Co; P to 1 Co and 1 Si; F to 1 Si; P to 1 Co; H to 1 Co"}}, "at_the_top": {"bonds_to_the_slab_Å": {"Co1–Si(s)": [2.44], "Co1–Co(l)": [2.64], "F2–Co(l)": [2.05], "P3–Co(l)": [2.15], "P3–Si(s)": [2.86], "F14–Co(l)": [1.98], "P15–Co(l)": [2.18], "P15–Si(s)": [2.69], "H18–Co(l)": [1.7]}, "own_bonds_Å": {"Co1–P3": 2.52, "F2–P3": 1.75, "P3–F4": 1.6, "P3–F5": 1.59, "Co1–P7": 2.1, "F6–P7": 1.58, "P7–F8": 1.58, "P7–F9": 1.58, "Co1–P11": 2.14, "F10–P11": 1.58, "P11–F12": 1.57, "P11–F13": 1.58, "Co1–P15": 2.2, "F14–P15": 2.05, "P15–F16": 1.59, "P15–F17": 1.69, "Co1–H18": 1.65}, "bader_charge_e": -1.12, "bader_charges_e": {"Co1": 0.09, "F2": -0.76, "P3": 1.98, "F4": -0.78, "F5": -0.81, "F6": -0.79, "P7": 2.41, "F8": -0.79, "F9": -0.79, "F10": -0.79, "P11": 2.4, "F12": -0.78, "F13": -0.81, "F14": -0.67, "P15": 1.55, "F16": -0.78, "F17": -0.8}, "work_function_eV": {"the_layer_alone": 4.77, "with_it": 5.5}, "wavenumbers_cm-1": "54i 30 35 46 53 58 77 88 97 102 116 118 132 147 155 166 183 183 193 197 201 204 216 225 275 302 307 317 325 348 355 363 374 375 399 404 415 429 487 491 502 548 673 751 773 793 804 814 832 838 841 866 1079 1216", "structure_Å": "Co1 0.00 0.00 2.38; F2 1.03 4.10 2.07; P3 0.37 2.49 2.20; F4 0.60 2.68 3.77; F5 -1.13 3.04 2.16; F6 -2.13 1.48 4.28; P7 -1.12 0.28 4.13; F8 -2.13 -0.88 4.49; F9 -0.41 0.40 5.53; F10 2.66 1.16 3.72; P11 1.99 -0.15 3.15; F12 2.14 -1.03 4.45; F13 3.28 -0.63 2.38; F14 1.78 -2.67 2.22; P15 -0.22 -2.18 2.14; F16 -0.30 -3.23 3.33; F17 -1.89 -2.29 1.95; H18 -1.50 0.27 1.76; Si(s) 0.16 -0.57 0.01; Co(l) 1.12 1.45 0.48; Co(l) 1.17 5.03 0.24; Si(s) 0.05 3.14 -0.57; Co(l) 1.01 -2.65 0.39; Co(l) -2.05 -0.55 0.38"}}, "notes": ["CoH(PF3)4* is bound differently on the clean face (no bond to the slab), so the two faces' values are of unlike states.", "CoH(PF3)4* is taken as it lands from the gas, with no full bond from its Co to the slab. A form with one may be much lower, and may be the one in which it lands on another face.", "Past the top further bonds part, to give CoH(PF2)(PF3)2* + PF3* + F*, so the path doesn't end at the equation's products.", "The two faces' tops are bound in unlike ways, so their difference includes a change of path.", "Where a top lies below the reactants or the products, the barrier is only the rise to the higher of those.", "In RPBE the reactant lies above the free molecule at this structure, so barriers and rates from that state mean little there."], "doubts": ["Some of these results are doubtful; see the notes after them."], "notes_on_the_results": {"doubts": ["CoH(PF3)4* has a moment in r²SCAN+rVV10 that differs from rev-vdW-DF2's by over 2 μB, so that energy may include the slab's own magnetism.", "In rev-vdW-DF2 2 of 4 starts of CoH(PF3)4* didn't stay as they were. The lowest of those became CoH(PF2)(PF3)2* + PF3* + F*, 1.69 eV below the given state, which may be short-lived.", "The top has a moment in r²SCAN+rVV10 that differs from rev-vdW-DF2's by over 2 μB, so that energy may include the slab's own magnetism.", "The top had the program's warning on its electronic state: lower energy magnetic state.", "The layer alone has a moment in r²SCAN+rVV10 that differs from rev-vdW-DF2's by over 2 μB, so that energy may include the slab's own magnetism."]}, "run_times": ["a search for a fragment's layers with the learned potential PET-MAD (179 atoms): 6,278 s on 16 vCPUs (AMD EPYC).", "anneals by molecular dynamics, and relaxations with a learned potential, and not DFT (153 atoms): 101 s on one shared H100.", "relaxations with a learned potential, and not DFT (153 atoms): 1 s on one shared H100.", "rev-vdW-DF2 relaxation of a slab in our DFT code, 4 runs (153 atoms): 255 to 503 s each on 16 vCPUs (AMD EPYC, Intel Xeon).", "rev-vdW-DF2 single point on a slab in our DFT code, with a search for lower electronic states, 4 runs (153 to 171 atoms): 82 to 1,914 s each on 16 vCPUs (AMD EPYC, Intel Xeon).", "a search for a fragment's poses with the learned potential PET-MAD (171 atoms): 3,571 s on 16 vCPUs (AMD EPYC).", "a search for a step's saddles with the learned potential PET-MAD (171 atoms): 2,784 s on 16 vCPUs (Intel Xeon).", "rev-vdW-DF2 search for a saddle and its ends in our DFT code, with the learned potential PET-MAD choosing the steps (171 atoms): 8,762 s on 16 vCPUs (Intel Xeon).", "r²SCAN+rVV10 single point on a slab in our DFT code, with a search for lower electronic states, 2 runs (153 to 171 atoms): 297 to 1,072 s each on 16 vCPUs (AMD EPYC, Intel Xeon).", "optB88-vdW single point on a slab in our DFT code, with a search for lower electronic states, 2 runs (153 to 171 atoms): 204 to 361 s each on 16 vCPUs (Intel Xeon).", "RPBE single point on a slab in our DFT code, with a search for lower electronic states, 2 runs (153 to 171 atoms): 213 to 279 s each on 16 vCPUs (Intel Xeon).", "r²SCAN+rVV10 single point on a slab in our DFT code, with a search for lower electronic states, 2 runs (153 to 171 atoms): 686 to 2,612 s each on 32 vCPUs (AMD EPYC, Intel Xeon).", "rev-vdW-DF2 force constants of an adsorbate by finite differences in our DFT code, 3 runs (171 atoms): 1,596 to 2,553 s each on 16 vCPUs (Intel Xeon)."]}